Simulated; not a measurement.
{"formula": "Ca3ZnIn3Ge2", "space_group": "P-62m", "property": "relaxed structure and formation energy", "method": {"name": "r²SCAN", "program": "dft", "known_error": "On alloys and other crystals with few anions or none in our tests, it missed measured formation enthalpies by 0.05 eV per atom and volumes by 1.5% on average. Its competing phases and elements may have used any of our builds. Put on one zero, their energies agreed within 0.13 meV per atom in nine of ten, but about one magnetic run in fifty ended in another state."}, "notes": ["A learned potential took the relaxation's first steps, and DFT finished it. No distortion of lower symmetry was looked for, except any that an order of spins or orbitals brings, so the crystal may be unstable against one.", "The hull is built from a list of measured and predicted phases of these elements, in the same method. Most of those were relaxed by a learned potential and then loosely by DFT, which in a few left the potential's cell as it was.", "The states at the Fermi level are averaged over about 0.1 eV.", "Our list of phases has no other structure of this formula, so none was compared."], "values": {"formation_energy_eV_per_atom": -0.562, "energy_above_hull_meV_per_atom": 36, "cohesive_energy_eV_per_atom": 3.08, "band_gap_eV": 0.0, "states_at_fermi_level_per_eV_per_atom": 0.31, "unenhanced_sommerfeld_coefficient_mJ_per_K2_per_mol_of_atoms": 0.74, "density_g_per_cm3": 5.28, "volume_Å3_per_atom": 23.59, "magnetic_order": "none", "dimensions_of_bonding": 3, "is_polar": false, "nearest_neighbours_Å": {"In–Ge": 2.84, "Zn–In": 2.89, "Ca–Zn": 3.08}, "neighbours": {"Ca": "1 Zn at 3.08 Å, 4 Ge at 3.15 Å, 6 In (2 at 3.35 and 4 at 3.48 Å) and 4 Ca at 3.87 Å", "Zn": "6 In at 2.89 Å and 3 Ca at 3.08 Å", "In": "2 Ge at 2.84 Å, 2 Zn at 2.89 Å, 2 In at 3.20 Å and 6 Ca (2 at 3.35 and 4 at 3.48 Å)", "Ge": "3 In at 2.84 Å and 6 Ca at 3.15 Å"}, "lowest_mixture_of_other_formulas": [{"formula": "CaIn2", "space_group": "P6_3/mmc", "share_of_atoms": 0.5, "formation_energy_eV_per_atom": -0.594, "structure_is_from": "the Materials Project"}, {"formula": "CaZnGe", "space_group": "P6_3/mmc", "share_of_atoms": 0.333, "formation_energy_eV_per_atom": -0.624, "structure_is_from": "the Materials Project"}, {"formula": "CaGe2", "space_group": "R-3m", "share_of_atoms": 0.167, "formation_energy_eV_per_atom": -0.56, "structure_is_from": "the Materials Project"}], "energy_above_that_mixture_meV_per_atom": 36}, "structure": {"cell": {"a": 7.427, "c": 4.444}, "sites": [["Ca", "3f", 0.4143, 0, 0], ["Zn", "1a", 0, 0, 0], ["In", "3g", 0.7512, 0, 0.5], ["Ge", "2d", "1/3", "2/3", 0.5]], "relaxed_in": "r²SCAN", "before_relaxation": {"source": "a calculated one from the Alexandria database", "space_group": "P-62m", "cell": {"a": 7.506, "c": 4.471}, "sites": [["Ca", "3f", 0.4152, 0, 0], ["Zn", "1a", 0, 0, 0], ["In", "3g", 0.7504, 0, 0.5], ["Ge", "2d", "1/3", "2/3", 0.5]]}}, "notes_on_the_results": {"notes": ["The formation energy is relative to fcc Ca, hcp Zn, tetragonal In and diamond Ge.", "No moments survive from a start with parallel spins."]}, "run_times": {"relaxation_and_ground_state": ["The learned potential PET-MAD, first guess at the structure, which DFT may not use (9 atoms): 12 s on 4 vCPUs (Intel Xeon).", "r²SCAN single point, 4 runs (9 atoms): from 12 s (200 k-points, light settings) to 21 s (539 k-points) on 4 vCPUs (AMD EPYC), summing to 66 s.", "r²SCAN relaxation (9 atoms, 225 k-points, 4 steps): 18 s on 4 vCPUs (AMD EPYC).", "r²SCAN relaxation (9 atoms, 539 k-points, 4 steps): 13 s on 16 vCPUs (AMD EPYC).", "r²SCAN single point with band energies (9 atoms, 243 k-points, bands at 116 k-points): 15 s on 16 vCPUs (AMD EPYC).", "Together these used 14 vCPU-minutes."]}}